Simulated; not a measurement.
{"formula": "VS4", "space_group": "C2/c", "property": "dielectric response", "method": {"name": "r²SCAN+rVV10 finite displacements for the vibrations and the Born charges, by forces and Berry phases, and PBEsol+U (U = 2.4 eV on V) perturbation theory for the electronic permittivity, at 0 K, in its magnetic order", "program": "dft", "known_error": "In our tests on magnetic insulators, nearly all with a U, PBEsol's electronic permittivity on its own structures was typically 17% above the measured one (17 crystals, whose mean errors ran from 5 to 40%), and in CrN, where it stood in as it does here, both permittivities were about 35% above those of one measured film, but no tested crystal was made of layers or chains."}, "notes": ["The indices and the reflectance, at normal incidence, hold well below the gap and above the vibrations, and the polarisability is by Clausius and Mossotti's relation. A single permittivity is a mean over directions, and the single index and the reflectance follow from the mean electronic permittivity. The principal indices are listed lowest first, and the birefringence is their spread.", "Tensors have x along a and y in the plane of a and b, and a Born tensor is that of the atom at its site's listed position, with a row for each direction of the field. An element's sites are numbered in the structure's order.", "The listed frequencies are harmonic, at Γ and transverse, with each degenerate set given once. Stability away from Γ wasn't calculated.", "The remaining notes are on the crystal's structure and ground state.", "Without a U, the gap in r²SCAN+rVV10 of a compound with moments on an open d shell can be several times too narrow.", "r²SCAN+rVV10 can choose the wrong magnetic order, or give one to a crystal that really has none."], "caution": "Some of these results are doubtful; see the notes after them.", "values": {"static_permittivity": 7.32, "electronic_permittivity": 7.0, "ionic_permittivity": 0.32, "refractive_index": 2.65, "principal_refractive_indices": [2.345, 2.436, 3.092], "birefringence": 0.748, "reflectance_below_the_gap": 0.204, "electronic_polarisability_Å3_per_formula_unit": 16.7, "static_permittivity_tensor": [[9.07, 0, 1.96], [0, 5.58, 0], [1.96, 0, 7.31]], "electronic_permittivity_tensor": [[8.5, 0, 1.65], [0, 5.5, 0], [1.65, 0, 7.0]], "born_charges_e": [{"site": "V", "mean": 1.09, "tensor": [[2.06, 0.09, 0.87], [0.18, 0.04, -0.27], [0.91, -0.3, 1.18]]}, {"site": "S1", "mean": -0.32, "tensor": [[-0.48, -0.24, -0.23], [0, 0.01, -0.06], [-0.28, 0.49, -0.48]]}, {"site": "S2", "mean": -0.28, "tensor": [[-0.64, 0.4, -0.15], [0.09, 0.06, 0.04], [-0.12, -0.39, -0.25]]}, {"site": "S3", "mean": -0.3, "tensor": [[-0.67, 0.12, -0.15], [-0.19, 0.25, 0.41], [-0.16, -0.13, -0.49]]}, {"site": "S4", "mean": -0.2, "tensor": [[-0.27, -0.2, -0.34], [0.07, -0.36, 0.01], [-0.35, 0.46, 0.04]]}], "infrared_active_frequencies_cm-1": [83, 88, 94, 144, 148, 167, 176, 212, 220, 226, 226, 232, 242, 262, 274, 281, 291, 357, 367, 367, 369, 400, 407, 555, 563, 564, 564], "permittivity_that_each_adds": [0.01, 0.01, 0.0, 0.0, 0.0, 0.0, 0.0, 0.03, 0.0, 0.0, 0.0, 0.02, 0.0, 0.0, 0.0, 0.0, 0.0, 0.0, 0.0, 0.12, 0.08, 0.0, 0.0, 0.01, 0.0, 0.01, 0.0], "other_optical_frequencies_cm-1": [50, 86, 90, 114, 142, 155, 164, 164, 187, 200, 213, 214, 224, 231, 242, 247, 250, 259, 272, 291, 330, 346, 352, 354, 384, 399, 548, 554, 569, 570], "highest_polar_longitudinal_frequency_cm-1": 566}, "structure": {"cell": {"a": 12.808, "b": 10.344, "c": 6.792, "beta": 110.87}, "sites": [["V", "8f", 0.1259, 0.2486, 0.3759], ["S", "8f", 0.0168, 0.3464, 0.0278], ["S", "8f", 0.0317, 0.1509, 0.0422], ["S", "8f", 0.2225, 0.2021, 0.7443], ["S", "8f", 0.247, 0.0687, 0.5467]], "relaxed_in": "r²SCAN+rVV10", "starting_structure": "a measured one from the Crystallography Open Database"}, "ground_state": {"method": "r²SCAN+rVV10", "program": "dft", "energy_above_hull_meV_per_atom": 0, "magnetic_order": "antiferromagnetic"}, "notes_on_the_results": {"notes": ["Perturbation theory here doesn't take r²SCAN with spin, so the electronic permittivity is PBEsol+U's, on the same structure. HSE06 gave no electronic permittivity. One of its runs stopped before its end. So PBEsol stood in for HSE06, with a U of 2.4 eV on V. In our tests PBEsol+U's value was 8 to 34% above HSE06's in seven magnets, and 81% in one with a narrow gap, so it doesn't compare well with another crystal's in HSE06.", "Of the 0.32 that the ions add to the mean permittivity, 0.12 comes from the vibration at 367 cm⁻¹ (kinetic energy 67% V and 33% S), 0.08 from that at 369 cm⁻¹ (67% V and 33% S) and 0.03 from that at 212 cm⁻¹ (99% S). The polar vibrations' mean frequency, weighted by what each adds and taken over inverse squares, is 252 cm⁻¹. That leaves out those under 88 cm⁻¹, which together add only 0.01.", "The lowest optical vibration's kinetic energy is 99% S, and the highest one's 99% S.", "With so narrow a gap the electronic permittivity can be far off.", "The structure's symmetry forbids piezoelectricity.", "For comparison, the crystal was relaxed again and calculated wholly in PBEsol, with a U of 2.4 eV on V, without dispersion forces. Its volume there is 1.6% larger. That gives a mean electronic permittivity of 6.76 and a static one of 7.07, with the lowest vibration at 38 cm⁻¹. That relaxation, and any run in PBEsol with phonons or Berry phases, count in this record's times, but not in its values."]}, "run_times": {"this_property": ["r²SCAN+rVV10 finite-difference Γ-point phonons with their ground state (40 atoms, 36 k-points, spin-polarised): 2.2 h on 16 vCPUs (AMD EPYC).", "r²SCAN+rVV10 single point with Berry-phase polarisation, 31 runs (40 atoms, 72 k-points, spin-polarised): 5.3 to 25 min each on 16 vCPUs, summing to 6.3 h.", "HSE06 single point (40 atoms, 12 k-points, spin-polarised): 18 min on 16 vCPUs (Intel Xeon).", "HSE06 DFPT permittivity and Born charges with their ground state, unfinished (40 atoms, 12 k-points, spin-polarised): 10 h on 32 vCPUs (AMD EPYC).", "PBEsol+U single point, 3 runs (40 atoms, spin-polarised): from 11 s (16 k-points) to 42 s (54 k-points) on 16 vCPUs (AMD EPYC), summing to 65 s.", "PBEsol+U search for the lowest filling of the orbitals (40 atoms, 4 k-points, spin-polarised, light settings): 9 s on 4 vCPUs (AMD EPYC).", "PBEsol+U single point with band energies, 5 runs (40 atoms, 54 k-points, spin-polarised): from 42 s (bands at 8 k-points) to 82 s (bands at 56 k-points) on 16 vCPUs (AMD EPYC), summing to 5.2 min.", "PBEsol+U DFPT permittivity and Born charges with their ground state (40 atoms, 24 k-points, 96-point k-mesh for the field's response in a reduced basis, spin-polarised): 11 min on 32 vCPUs (Intel Xeon).", "PBEsol+U relaxation, 2 runs (40 atoms, spin-polarised): 72 s (54 k-points, 2 steps) and 2.5 min (16 k-points, 15 steps) on 16 vCPUs (AMD EPYC).", "PBEsol+U DFPT Γ-point phonons, permittivity and Born charges with their ground state (40 atoms, 24 k-points, 144-point k-mesh for the field's response in a reduced basis, spin-polarised): 1.9 h on 32 vCPUs (Intel Xeon).", "Together these used 529 vCPU-hours."]}}